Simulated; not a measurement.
{"formula": "HgBeTe2", "space_group": "Pmc2_1", "property": "effective masses", "method": {"name": "r²SCAN+rVV10 without spin–orbit coupling or phonons, as the bare bands' conductivity masses, averaged over each edge's carriers at 300 K", "program": "The DFT code and BoltzTraP2 26.3.1", "known_error": "In our tests against HSE06 with spin–orbit coupling, r²SCAN's mean masses were 8% off for the electrons of 12 semiconductors and 13% off for the holes of nine, which were mostly too light."}, "notes": ["A carrier's mass is the harmonic mean over directions.", "The distance to the next band is the least at one k-point, among the states within 0.1 eV of the edge.", "Spin–orbit coupling on its heavy atoms can change the masses markedly.", "Coordinates of k are in the reciprocal axes of the conventional cell.", "The remaining notes are on the crystal's structure and ground state.", "Without spin–orbit coupling, a narrow gap in r²SCAN+rVV10 of a compound of Sb, Te, Hg or Tl can be too wide as well as too narrow.", "With spin–orbit coupling a gap in r²SCAN+rVV10 is usually too narrow, so it needn't be nearer the real one than the gap without."], "structure": {"cell": {"a": 4.214, "b": 7.481, "c": 7.079}, "sites": [["Hg", "2a", 0, 0.1721, 0], ["Be", "2b", 0.5, 0.343, 0.4889], ["Te", "2a", 0, 0.19, 0.3944], ["Te", "2b", 0.5, 0.3668, 0.8352]], "relaxed_in": "r²SCAN+rVV10", "starting_structure": "a calculated one from the Alexandria database"}, "values": {"electron_mass_mₑ": 0.3, "electron_masses_by_direction_mₑ": {"along b": 0.21, "along c": 0.3, "along a": 0.5}, "electron_density_of_states_mass_mₑ": 0.49, "effective_density_of_conduction_states_at_300_K_per_cm3": 8.7e+18, "conduction_bottom_at": "near k = (0.5, 0.5, 0.42)", "distance_to_the_next_conduction_band_eV": 0.0, "hole_mass_mₑ": 0.38, "hole_masses_by_direction_mₑ": {"along a": 0.16, "along b": 1.1, "along c": 1.2}, "hole_density_of_states_mass_mₑ": 0.56, "effective_density_of_valence_states_at_300_K_per_cm3": 1.1e+19, "valence_top_at": "Γ", "distance_to_the_next_valence_band_eV": 0.25}, "ground_state": {"method": "r²SCAN+rVV10", "program": "dft", "energy_above_hull_meV_per_atom": 36, "magnetic_order": "none"}, "run_times": {"this_property": ["r²SCAN+rVV10 single point with band energies, 2 runs (8 atoms, 108 k-points): 13 s (bands at 1 k-point) and 30 s (bands at 52 k-points) on 4 vCPUs (AMD EPYC).", "r²SCAN+rVV10 single point with band energies, 5 runs (8 atoms, 108 k-points): from 17 s (bands at 252 k-points) to 21 s (bands at 187 k-points) on 16 vCPUs (AMD EPYC), summing to 90 s.", "BoltzTraP2, band interpolation and Boltzmann transport (8 atoms, 6 bands, 703 irreducible k-points): 21 s on 4 vCPUs (AMD EPYC).", "Together these used 28 vCPU-minutes."]}}